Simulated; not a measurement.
{"material": "amorphous As₃₀Ge₂₄Te₂₆Se₂₀", "nominal_atomic_percent": {"As": 30.0, "Ge": 24.0, "Se": 20.0, "Te": 26.0}, "how_its_cells_were_made": "A learned potential (a NEP) cooled 6 melts of about 100 atoms (starting temperature 1200 K) at 0.7 K/ps, under 0.3 GPa, and another, PET-MAD, annealed them. VASP, in r²SCAN+rVV10 without spin, then relaxed each glass's atoms and volume at 0 K. The melts were cooled under a load, which was chosen to bring six trial glasses near their measured densities. So fast a quench leaves more disorder than a real glass has, and the composition may really crystallise or unmix.", "cell": "Number 1 of 6. One cell's values scatter about the glass's.", "atoms_in_the_cell": {"As": 30, "Ge": 24, "Se": 20, "Te": 26}, "structure": {"method": "A learned potential's quench, last relaxed in r²SCAN+rVV10 by our DFT code.", "cubic_cell_side_angstrom": 14.424, "positions_angstrom": {"As": [[1.56, 7.3, 0.88], [13.51, 0.71, 3.23], [6.16, 0.49, 0.23], [9.08, 5.66, 1.02], [4.49, 11.57, 1.51], [1.22, 1.83, 6.49], [5.66, 4.28, 1.89], [11.43, 5.78, 7.05], [9.82, 0.68, 11.68], [6.7, 1.44, 3.97], [3.74, 5.46, 13.35], [4.94, 0.99, 2.31], [8.11, 13.16, 5.91], [4.29, 3.03, 13.31], [11.47, 3.35, 10.14], [0.53, 4.12, 13.33], [12.1, 1.67, 6.49], [5.09, 4.96, 4.23], [13.31, 13.05, 12.95], [10.54, 6.61, 9.25], [3.74, 14.09, 10.7], [12.12, 8.0, 14.07], [3.87, 11.63, 10.47], [2.9, 2.33, 4.63], [10.24, 5.9, 3.23], [12.56, 9.17, 1.85], [13.83, 2.5, 4.93], [5.24, 2.77, 5.48], [2.12, 4.86, 0.73], [7.76, 3.17, 2.61]], "Ge": [[11.02, 1.0, 2.03], [5.71, 4.82, 7.49], [13.9, 7.13, 2.18], [9.55, 11.6, 9.64], [0.6, 13.48, 0.38], [6.27, 6.32, 9.41], [11.66, 8.79, 8.74], [6.22, 9.81, 8.79], [4.38, 12.69, 6.91], [0.94, 11.77, 5.81], [0.58, 10.14, 8.65], [9.38, 4.61, 6.36], [3.56, 10.81, 12.78], [11.68, 9.95, 6.34], [1.4, 11.35, 10.62], [12.45, 3.69, 7.87], [13.97, 12.81, 3.95], [12.14, 0.84, 12.59], [5.42, 3.07, 11.14], [4.99, 13.19, 3.28], [2.82, 9.18, 7.82], [7.46, 9.73, 13.13], [9.7, 7.78, 14.35], [1.4, 7.77, 4.81]], "Se": [[11.25, 10.29, 10.63], [14.37, 9.63, 4.96], [2.69, 4.69, 4.2], [13.95, 8.1, 9.13], [6.45, 13.64, 7.58], [3.43, 13.72, 4.98], [8.23, 1.64, 0.77], [8.71, 7.89, 12.22], [2.9, 13.84, 8.37], [6.52, 12.42, 0.47], [13.36, 2.15, 10.94], [7.95, 3.85, 8.08], [8.29, 6.01, 4.74], [6.94, 12.01, 4.14], [7.82, 7.96, 8.65], [0.59, 11.76, 2.03], [11.87, 2.23, 0.06], [4.32, 10.34, 6.33], [14.09, 6.2, 4.33], [2.63, 7.09, 6.71]], "Te": [[11.12, 12.88, 1.2], [6.23, 0.54, 10.92], [6.74, 6.67, 1.52], [0.97, 1.36, 1.58], [10.54, 8.53, 3.41], [4.2, 8.28, 9.97], [12.28, 5.66, 11.01], [11.41, 12.24, 4.12], [0.62, 4.04, 7.84], [4.0, 3.45, 9.03], [2.04, 1.99, 12.58], [7.24, 11.38, 10.97], [4.99, 8.84, 13.67], [1.71, 5.76, 11.67], [10.14, 2.51, 4.99], [9.42, 13.08, 13.23], [0.19, 13.61, 10.72], [10.22, 14.09, 9.26], [3.23, 13.19, 14.15], [13.23, 11.86, 7.59], [9.06, 10.81, 7.11], [8.67, 9.85, 1.12], [12.52, 5.58, 0.61], [3.11, 8.01, 2.85], [1.14, 9.86, 12.73], [7.08, 5.02, 11.63]]}}, "density": {"method": "The volume that VASP's r²SCAN+rVV10 gave after the learned potential's quench.", "known_error": "It was about 4% under the measured density in 32 chalcogenide glasses and films.", "g_per_cm3": 4.92}, "thermal_conductivity": {"method": "Calculated by the harmonic theory of Allen and Feldman, in r²SCAN+rVV10 without spin, by our plane-wave PAW DFT code. That relaxed the cell's atoms again at its volume, to 0.003 eV/Å, and found its force constants by perturbation theory, at 300 eV and Γ. They were interpolated to 4×4×4 wavevectors. The long-ranged forces of the Born charges are left out in this cell, and the levels there are smeared by 0.05 eV. A mode's diffusivity sums its couplings to the others by the heat flux, and we gave that sum's delta function a Gaussian's standard deviation of 0.38 meV, which is four spacings of the lower half of the modes. The modes have Bose–Einstein statistics, and the structure is frozen at every temperature. Anharmonicity, the long free paths of sound waves, any electrons' heat and a film's interfaces are left out.", "known_error": "It usually reads low, and it failed its check on changes. For about 35 chalcogenide glasses and films at room temperature, it gave a median of about 0.75 of the measured value, and 0.6 to 1.15 for eight in ten. Most bulk selenides read about 0.7, as did Ge₂Sb₂Te₅, the best-measured film, while one laboratory's films and two Te-rich glasses mostly read high. It followed the changes among bulk Ge–Ga–Se glasses, but among like tellurides it did worse than assuming none. Other temperatures are unchecked, and many such glasses soften or crystallise below 600 K.", "at_300_k_w_per_m_k": 0.144, "along_x_y_and_z_at_300_k_w_per_m_k": [0.153, 0.136, 0.143], "by_temperature_w_per_m_k": {"100 K": 0.132, "150 K": 0.139, "200 K": 0.142, "250 K": 0.143, "300 K": 0.144, "400 K": 0.145, "500 K": 0.145, "600 K": 0.145}, "notes_on_the_results": {"cautions": ["Its response to a field was very uneven, or off by over 10% by the program's estimate, so it was run again without the field."]}}, "run_times": ["r²SCAN+rVV10 relaxation, perturbation theory with a field and Allen–Feldman sums in our DFT code (100 atoms): 1,283 s on 16 vCPUs (AMD EPYC).", "r²SCAN+rVV10 relaxation, perturbation theory and Allen–Feldman sums in our DFT code (100 atoms): 935 s on 16 vCPUs (AMD EPYC)."]}